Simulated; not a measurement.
{"formula": "CaSc3Se4", "space_group": "Cmmm", "property": "electric field gradients and quadrupole couplings", "method": {"name": "r²SCAN", "program": "dft", "known_error": "In our tests on 74 crystals, 83 quadrupole couplings of various elements lay typically 10% from the measured ones, and within 25% four times in five, though small ones can be far off."}, "notes": ["The gradients are for atoms at rest. Vzz is the tensor's principal value of largest size. A coupling is the size of eQVzz/h, for the isotope's tabulated quadrupole moment Q (Stone, IAEA, INDC(NDS)-0833, 2021). A site's number counts its element's sites in the structure's order."], "caution": "Some of these results are doubtful; see the notes after them.", "structure": {"cell": {"a": 7.892, "b": 11.125, "c": 3.922}, "sites": [["Ca", "2a", 0, 0, 0], ["Sc", "2b", 0.5, 0, 0], ["Sc", "4f", 0.25, 0.25, 0.5], ["Se", "4h", 0.2608, 0, 0.5], ["Se", "4i", 0, 0.2552, 0]], "relaxed_in": "r²SCAN", "starting_structure": "a calculated one from the Alexandria database"}, "values": {"sites": {"Ca": {"Vzz_1e21_V_per_m2": 0.13, "asymmetry": 0.35, "isotope": "43Ca", "quadrupole_coupling_size_MHz": 0.124, "highest_NQR_line_MHz": 0.026}, "Sc1": {"Vzz_1e21_V_per_m2": 0.18, "asymmetry": 0.48, "Vzz_axis": "along c", "isotope": "45Sc", "quadrupole_coupling_size_MHz": 0.97, "highest_NQR_line_MHz": 0.203}, "Sc2": {"Vzz_1e21_V_per_m2": 0.21, "asymmetry": 0.79, "Vzz_axis": "at 40° to its shortest bond (to Se)", "isotope": "45Sc", "quadrupole_coupling_size_MHz": 1.1, "highest_NQR_line_MHz": 0.221}, "Se1": {"Vzz_1e21_V_per_m2": 3.72, "asymmetry": 0.12}, "Se2": {"Vzz_1e21_V_per_m2": -3.57, "asymmetry": 0.06}}}, "ground_state": {"method": "r²SCAN", "program": "dft", "energy_above_hull_meV_per_atom": 60, "magnetic_order": "none"}, "notes_on_the_results": {"notes": ["At Sc1, a coarser mesh of k-points changes the gradient by 8%.", "At Ca, Se1 and Se2, a coarser mesh of k-points may change the gradient by up to a quarter, or by 0.04 × 10²¹ V/m² where it is small."]}, "run_times": {"this_property": ["r²SCAN single point with electric field gradients, 2 runs (8 atoms): 7 s (1,024 k-points) and 21 s (2,448 k-points) on 16 vCPUs (AMD EPYC)."]}}